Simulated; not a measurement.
{"material": "amorphous SiO₂/largely crystalline HfO₂ with an oxide layer of 75% Be and 25% In", "family": "dipole layers between amorphous silica and largely crystalline hafnia", "design": {"dopant": "In", "codopant": "Be", "share": 75}, "added_cations_1e14_per_cm2": {"Be": 5.44, "In": 1.81}, "method": "Learned potentials made this structure. NEP89 quenched the two films, and PET-MAD relaxed them, and then, with every mass set to 25 u, melted the middle of the stack at 5000 K, held it at 3200 K for 4.5 ps, cooled it to 1400 K in 9 ps and then to 100 K, and relaxed it. r²SCAN at 500 eV (PAW, Γ point, dipole correction) then relaxed it for up to 12 steps, towards 0.12 eV/Å. Atoms tagged 0 stayed where the potentials put them, and those tagged 2 moved as one body. The undoped stacks' and crystalline oxides' values were calculated beforehand in the DFT code, with the same PAW files. A threshold shift is the vacuum step of a blank, which is the same stack with a layer of HfO₂, less this stack's.", "check_against_measurements": "This method missed its check: for six elements, differences between mean shifts were 0.32 V off, where 0.25 was allowed and predicting no change gives 0.44. That supports a large change's direction, and not its size. The other quantities are unchecked. No measured shift was compared for Be. No measured shift was compared for In.", "limits": "There is no silicon channel, gate metal or fixed charge, and the layer was put at the interface by hand. The potentials have no explicit long-range electrostatics. PET-MAD's energies favour large dipoles more than r²SCAN's do, so it probably exaggerates differences between layers. The slab's free faces can set its gap. The melt's height is fixed by an assumed volume for each oxide, which the added thickness mostly repeats.", "note": "This is one small glass. Its step scatters from glass to glass by 0.6 to 1.2 V, depending on the layer, so only the mean of many is a prediction. A state's shares are as the DFT code divides it among the atoms, and another division would give other shares.", "zero_of_the_shifts": "The blank only adds HfO₂ to HfO₂, which should shift nothing, yet its vacuum step lies 0.26 ± 0.05 V from that of the stack with no layer, for an unknown cause. So the zero of these shifts is unsure by about that much, and those from the blank were mostly more negative than the measured ones.", "threshold_shift_of_all_cells_V": {"mean": 0.143, "standard_error": 0.076, "cells": 128, "mean_from_the_stack_with_no_layer": 0.407}, "r2SCAN": {"vacuum_step_hafnia_less_silica_eV": -2.253, "slab_gap_eV": 3.532, "highest_filled_state_shares": {"O": 0.91, "Si": 0.0, "Hf": 0.02, "In": 0.03, "Be": 0.04}, "lowest_empty_state_shares": {"O": 0.4, "Si": 0.0, "Hf": 0.6, "In": 0.0, "Be": 0.0}, "threshold_shift_V": 0.888, "largest_force_left_eV_per_angstrom": 0.075, "dopants": {"Be": {"effective_coordination_number": 3.09, "oxygen_bond_angstrom": 1.556, "share_of_its_oxygens_on_Si": 0.33, "share_of_its_oxygens_on_Hf": 0.53}, "In": {"effective_coordination_number": 3.8, "oxygen_bond_angstrom": 2.089, "share_of_its_oxygens_on_Si": 0.5, "share_of_its_oxygens_on_Hf": 0.5}}, "Si_O_Si_bridges": 42, "oxygens_on_one_Si": 12, "O_O_bonds": 0}, "structure_from_the_learned_potentials": {"cell_angstrom": [10.5, 10.5, 28.0], "elements": "O O O O O Si Si O Si Si Si Si O O O O O O Si O O O Si O Si Si O Si Si O O O O O O Si O O O O Si O O O O Si Si Si O O O Si Si Si O O O O O O O Si O O O Si O O Si Si O O Hf O O O Hf Hf O O O O Hf O O Hf O O Hf O Hf O O O Hf O O O O O Hf Hf O O O O O O O Hf O O O O O O O Hf Hf Hf Hf O O O O O Hf O O Hf Hf O O Hf Hf O O Hf Hf O Hf Hf O O O In O In Be Be Be Be O O Be O Be O O O O", "tags": "00011101110100101100001110110011101000110001010010101100001001111000111112211211212111211122221112222112222221121112112221112222221211211211122111111111111111111", "positions_angstrom": [[0.65, 7.372, 8.698], [7.923, 1.244, 8.927], [8.606, 9.774, 5.914], [2.477, 5.226, 13.057], [2.706, 9.135, 10.904], [7.634, 6.887, 10.147], [7.054, 9.508, 6.356], [6.348, 7.458, 10.884], [8.028, 2.877, 9.345], [5.891, 5.294, 14.017], [3.577, 5.791, 7.289], [1.725, 10.124, 15.087], [9.646, 9.429, 8.221], [1.666, 3.479, 5.362], [8.959, 7.86, 10.238], [0.365, 2.667, 7.46], [0.145, 5.086, 11.726], [4.205, 8.216, 12.697], [6.63, 6.561, 7.092], [2.725, 1.775, 6.983], [2.504, 6.864, 6.69], [7.392, 6.573, 8.536], [1.503, 4.319, 12.204], [3.548, 7.664, 15.253], [5.644, 3.823, 11.304], [6.426, 0.661, 8.664], [5.308, 0.631, 9.873], [9.152, 4.464, 11.606], [10.016, 9.482, 6.653], [9.395, 3.806, 5.589], [9.157, 3.218, 10.492], [8.16, 5.557, 10.943], [2.48, 9.965, 13.638], [0.58, 0.2, 6.47], [4.797, 2.48, 11.679], [1.262, 1.297, 7.473], [8.175, 3.65, 7.902], [7.003, 2.709, 5.663], [6.668, 3.336, 10.127], [4.644, 4.925, 10.624], [0.353, 3.848, 6.313], [1.536, 0.612, 8.902], [5.041, 6.431, 7.38], [3.826, 2.85, 9.287], [3.737, 4.37, 6.543], [2.723, 8.789, 12.493], [5.783, 1.675, 5.972], [3.136, 2.977, 5.978], [8.871, 4.148, 13.187], [4.432, 2.27, 5.245], [2.764, 1.044, 10.959], [7.929, 3.869, 6.315], [3.357, 4.333, 9.815], [1.819, 10.37, 10.306], [6.676, 9.743, 7.929], [6.801, 7.912, 6.187], [5.627, 1.62, 7.606], [6.175, 0.134, 5.53], [4.553, 4.842, 14.738], [0.434, 5.36, 6.93], [0.163, 8.031, 6.237], [10.181, 8.514, 9.432], [0.368, 9.571, 10.508], [6.212, 4.425, 12.666], [7.128, 5.128, 15.043], [0.928, 6.899, 7.143], [2.892, 5.455, 8.72], [7.207, 5.324, 6.205], [4.16, 1.686, 10.408], [1.419, 2.654, 14.697], [2.154, 3.945, 10.789], [0.987, 1.09, 15.009], [10.192, 2.346, 17.296], [1.593, 0.075, 20.742], [10.337, 8.18, 22.752], [10.428, 3.87, 18.57], [10.21, 7.71, 16.752], [3.34, 1.491, 21.226], [2.653, 10.028, 16.427], [10.313, 0.87, 18.998], [6.842, 0.122, 22.697], [1.484, 7.765, 12.857], [10.338, 6.74, 21.229], [3.063, 3.978, 18.527], [1.622, 6.367, 16.806], [8.603, 5.06, 18.622], [5.089, 7.854, 20.939], [3.213, 6.508, 19.029], [1.788, 10.449, 18.522], [5.107, 6.503, 17.319], [5.09, 9.328, 22.327], [8.601, 5.326, 20.743], [3.34, 0.122, 22.699], [8.586, 7.852, 20.941], [6.864, 7.737, 17.456], [5.821, 9.264, 14.618], [0.499, 9.005, 15.241], [6.836, 8.18, 22.755], [5.089, 2.606, 20.935], [6.841, 5.371, 22.698], [5.09, 4.077, 22.326], [1.509, 5.354, 18.632], [6.78, 1.299, 19.078], [10.342, 5.371, 22.702], [3.34, 5.373, 22.7], [3.34, 8.182, 22.753], [8.601, 0.074, 20.743], [1.592, 5.325, 20.743], [10.342, 0.12, 22.7], [9.044, 4.81, 15.079], [3.445, 9.27, 18.878], [8.59, 2.603, 20.94], [1.195, 2.983, 13.123], [8.53, 1.133, 17.103], [0.174, 3.42, 15.54], [1.589, 7.853, 20.942], [5.833, 6.862, 13.587], [3.3, 7.888, 17.3], [3.338, 6.742, 21.228], [6.837, 6.742, 21.229], [1.59, 9.327, 22.328], [10.313, 6.402, 19.097], [6.778, 3.962, 18.792], [5.661, 0.821, 16.745], [5.094, 0.079, 20.742], [10.342, 2.93, 22.75], [8.59, 9.326, 22.328], [6.838, 2.932, 22.751], [1.592, 2.603, 20.938], [1.592, 4.076, 22.327], [8.463, 10.384, 18.693], [3.342, 2.931, 22.752], [7.081, 6.477, 19.061], [4.956, 4.962, 18.53], [6.839, 1.493, 21.227], [1.168, 8.641, 17.898], [8.463, 3.608, 16.864], [8.593, 4.077, 22.327], [5.105, 10.408, 18.582], [3.504, 1.327, 19.041], [6.78, 2.477, 17.367], [10.341, 1.49, 21.226], [5.091, 5.327, 20.741], [1.622, 1.816, 17.568], [8.876, 6.103, 16.943], [10.034, 8.16, 13.359], [9.016, 8.651, 18.038], [2.067, 6.386, 14.592], [7.33, 8.732, 14.486], [5.477, 10.005, 15.885], [2.849, 2.49, 18.208], [4.13, 3.731, 15.642], [5.072, 3.528, 16.95], [8.219, 8.798, 13.247], [4.811, 8.053, 14.228], [2.798, 3.048, 15.374], [5.529, 7.482, 12.137], [6.741, 9.234, 18.873], [7.932, 8.23, 15.842], [10.294, 6.447, 14.766], [5.135, 8.951, 17.038]]}, "structure_after_r2SCAN": {"cell_angstrom": [10.5, 10.5, 28.0], "elements": "O O O O O Si Si O Si Si Si Si O O O O O O Si O O O Si O Si Si O Si Si O O O O O O Si O O O O Si O O O O Si Si Si O O O Si Si Si O O O O O O O Si O O O Si O O Si Si O O Hf O O O Hf Hf O O O O Hf O O Hf O O Hf O Hf O O O Hf O O O O O Hf Hf O O O O O O O Hf O O O O O O O Hf Hf Hf Hf O O O O O Hf O O Hf Hf O O Hf Hf O O Hf Hf O Hf Hf O O O In O In Be Be Be Be O O Be O Be O O O O", "tags": "00011101110100101100001110110011101000110001010010101100001001111000111112211211212111211122221112222112222221121112112221112222221211211211122111111111111111111", "positions_angstrom": [[0.65, 7.372, 8.698], [7.923, 1.244, 8.927], [8.606, 9.774, 5.914], [2.637, 4.94, 12.779], [2.78, 9.052, 10.685], [7.702, 6.869, 10.108], [7.054, 9.508, 6.356], [6.396, 7.464, 10.757], [8.034, 2.86, 9.314], [6.038, 5.277, 13.914], [3.577, 5.791, 7.289], [1.895, 10.022, 14.853], [9.646, 9.429, 8.221], [1.666, 3.479, 5.362], [9.021, 7.82, 10.221], [0.365, 2.667, 7.46], [0.189, 5.044, 11.671], [4.327, 8.156, 12.48], [6.63, 6.561, 7.092], [2.725, 1.775, 6.983], [2.504, 6.864, 6.69], [7.392, 6.573, 8.536], [1.521, 4.158, 11.98], [3.798, 7.619, 15.003], [5.642, 3.763, 11.268], [6.426, 0.661, 8.664], [5.326, 0.58, 9.872], [9.198, 4.414, 11.501], [10.016, 9.482, 6.653], [9.395, 3.806, 5.589], [9.208, 3.191, 10.399], [8.199, 5.534, 10.915], [2.535, 9.888, 13.358], [0.58, 0.2, 6.47], [4.808, 2.425, 11.669], [1.262, 1.297, 7.473], [8.175, 3.65, 7.902], [7.003, 2.709, 5.663], [6.682, 3.317, 10.102], [4.603, 4.854, 10.628], [0.353, 3.848, 6.313], [1.536, 0.612, 8.902], [5.041, 6.431, 7.38], [3.897, 2.792, 9.257], [3.737, 4.37, 6.543], [2.837, 8.674, 12.266], [5.783, 1.675, 5.972], [3.136, 2.977, 5.978], [8.936, 3.986, 13.049], [4.432, 2.27, 5.245], [2.8, 0.974, 10.951], [7.929, 3.869, 6.315], [3.363, 4.268, 9.738], [1.856, 10.33, 10.258], [6.676, 9.743, 7.929], [6.801, 7.912, 6.187], [5.627, 1.62, 7.606], [6.175, 0.134, 5.53], [4.644, 4.878, 14.635], [0.434, 5.36, 6.93], [0.163, 8.031, 6.237], [10.206, 8.52, 9.423], [0.41, 9.549, 10.521], [6.276, 4.332, 12.615], [7.306, 5.13, 14.9], [0.928, 6.899, 7.143], [2.892, 5.455, 8.72], [7.207, 5.324, 6.205], [4.182, 1.631, 10.396], [1.668, 2.526, 14.379], [2.044, 3.812, 10.518], [1.122, 1.009, 14.855], [10.597, 2.113, 16.864], [2.012, -0.204, 20.376], [10.756, 7.902, 22.386], [10.788, 3.64, 18.192], [10.706, 7.413, 16.526], [3.759, 1.213, 20.859], [2.902, 10.0, 16.121], [10.724, 0.589, 18.607], [7.261, -0.157, 22.33], [1.721, 7.559, 12.684], [10.757, 6.462, 20.862], [3.52, 3.733, 18.213], [2.052, 6.055, 16.492], [8.966, 4.807, 18.283], [5.508, 7.576, 20.572], [3.622, 6.23, 18.705], [2.205, 10.247, 18.142], [5.488, 6.291, 16.99], [5.509, 9.049, 21.961], [9.02, 5.048, 20.376], [3.758, -0.156, 22.332], [9.005, 7.574, 20.574], [7.258, 7.483, 17.084], [6.035, 9.246, 14.213], [0.723, 8.876, 15.062], [7.255, 7.902, 22.389], [5.508, 2.328, 20.569], [7.26, 5.092, 22.331], [5.509, 3.799, 21.959], [1.912, 5.028, 18.281], [7.186, 1.05, 18.719], [10.761, 5.093, 22.336], [3.759, 5.094, 22.334], [3.759, 7.904, 22.386], [9.02, -0.204, 20.376], [2.011, 5.046, 20.377], [10.761, -0.158, 22.334], [9.248, 4.71, 14.862], [3.859, 9.049, 18.553], [9.009, 2.325, 20.574], [1.261, 2.774, 12.834], [8.908, 0.934, 16.74], [0.554, 3.4, 15.267], [2.008, 7.574, 20.575], [5.966, 6.81, 13.407], [3.714, 7.634, 17.051], [3.757, 6.464, 20.861], [7.256, 6.463, 20.862], [2.009, 9.049, 21.961], [10.74, 6.167, 18.693], [7.166, 3.684, 18.439], [6.019, 0.617, 16.42], [5.513, -0.2, 20.376], [10.76, 2.652, 22.383], [9.009, 9.048, 21.961], [7.257, 2.653, 22.385], [2.011, 2.325, 20.572], [2.011, 3.798, 21.961], [8.873, 10.15, 18.306], [3.761, 2.652, 22.386], [7.415, 6.18, 18.746], [5.384, 4.74, 18.185], [7.258, 1.215, 20.86], [1.666, 8.361, 17.588], [8.818, 3.414, 16.499], [9.012, 3.798, 21.96], [5.53, 10.152, 18.237], [3.925, 1.081, 18.681], [7.151, 2.234, 16.998], [10.76, 1.212, 20.859], [5.51, 5.049, 20.375], [2.008, 1.701, 17.303], [9.092, 5.988, 16.684], [10.259, 7.948, 13.188], [9.454, 8.446, 17.638], [2.567, 6.126, 14.324], [7.524, 8.654, 14.103], [5.814, 9.833, 15.562], [3.287, 2.262, 17.889], [4.397, 3.538, 15.332], [5.446, 3.307, 16.553], [8.478, 8.65, 12.921], [4.996, 8.058, 13.983], [3.136, 2.784, 14.922], [5.607, 7.415, 11.978], [7.166, 8.977, 18.509], [8.059, 8.152, 15.468], [10.563, 6.287, 14.594], [5.5, 8.739, 16.684]]}, "run_times": ["melt and quench of 2 cells with the learned potential PET-MAD, 64 runs (161 atoms): 4,097 to 6,039 s each on 4 vCPUs (AMD EPYC).", "r²SCAN relaxation, 128 runs (161 atoms): 120 to 942 s each on 16 vCPUs (AMD EPYC, Intel Xeon).", "HSE06 single point, 4 runs (161 atoms): 430 to 622 s each on 16 vCPUs (AMD EPYC)."]}